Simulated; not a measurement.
{"material": "A free film of rock salt (Fm-3m) GaN with (100) faces, 8 layers of cations thick, in a 2×2 cell, at its crystal's own lattice, with 3 × (H2O taken up) on each face of the cell", "series": ["A free film of a compound in the phase rock salt (Fm-3m) with (100) faces, 8 layers of cations thick, in a 2×2 cell, at its crystal's own lattice, with 3 × (H2O taken up) on each face of the cell. What changes is the compound.", "A free film of rock salt (Fm-3m) GaN with (100) faces, 8 layers of cations thick, in a 2×2 cell, at its crystal's own lattice, with n × (H2O taken up) on each face of the cell. What changes is the number n.", "A free film of rock salt (Fm-3m) GaN with (100) faces, 8 layers of cations thick, in a 2×2 cell, at its crystal's own lattice, with both faces ended alike. What changes is the ending."], "method": "Plane-wave PAW DFT in VASP 6.6.1, with static nuclei and a 600 eV cutoff, on a neutral periodic film of Ga32N32H12O6 with 14 Å of vacuum and a dipole correction. It was cut from the crystal's r²SCAN+rVV10 structure (indexed on a cell of 4.218, 4.218 and 4.218 Å at 90.0°, 90.0° and 90.0°), with a face of 5.965 × 5.965 Å at 90.0°. Energies are on a 2×3 k-mesh that is shifted off Γ. Levels are on a 3×3 one with Γ, which can miss a band's edge, and so are HSE06's energies, as differences from r²SCAN+rVV10's. One-shot HSE06 is HSE06's energy and levels on r²SCAN+rVV10's orbitals, without self-consistency. There is no vibrational energy, substrate or electrode. The learned potential PET-MAD, with an electrostatic term of ours, relaxed 741 arrangements of a face on 1 cut of the crystal, with the inside held, and then 96 whole films. It also relaxed 2 starts made from the forms that like films take at another thickness or strain, in a smaller cell or in a like compound. This film comes from such a start. With steps from PET-MAD, r²SCAN+rVV10 relaxed 4 structures, and this is the lowest that keeps the phase. The others ended -15.57, -15.63 and -16.47 eV from it. No larger cell was searched, and no other phase unless this film or a like one fell into it. Its cations were cut only as they can be in the face's smallest cell. Every atom was free, with no symmetry. The other functionals' values are single points on that structure and on its crystal's. By our own marks, a film keeps its phase if at most a twentieth of its middle layers' bonds break, as few are new, and as vectors they lie within 0.35 Å of the crystal's on average. A bond that moves by over 1.2 Å counts as broken.", "known_errors": ["r²SCAN+rVV10's adsorption energies of water, with no vibrations, against 10 heats measured on oxides' powders: 39% off on average (our mark is 25%), and 10 are too large in size; the changes between them are 59% off (mark 50%), and 26 of 33 go the right way. This missed our marks.", "r²SCAN+rVV10's adsorption energies of water and ammonia, with no vibrations, against 6 from thermal desorption off single faces of TiO2 and MgO: 24% off on average (our mark is 25%), and 5 are too large in size; the changes between them are 40% off (mark 50%), and 6 of 6 go the right way. This met our marks.", "r²SCAN+rVV10's surface energies with water, against 7 measured on powders: 62% off on average (our mark is 25%), and 0 are too large in size; the changes between them are 92% off (mark 50%), and 13 of 17 go the right way. This missed our marks.", "The crystals' ionisation energies in HSE06, one-shot or self-consistent, against 9 from photoemission on oxides and GaN: 7% off on average (our mark is 10%), and 3 are too large in size; the changes between them are 71% off (mark 50%), and 24 of 27 go the right way. This missed our marks.", "A search with twice the effort, from another seed, found a lower form, by over 0.02 J/m², in 3 of 34 films with an ending or moved ions that keep their phase. The largest gain was 0.09 J/m², or 8% of their mean surface energy.", "The records give the forms so found, but a film with no such start may have missed as much.", "With hydrogen on the faces, the levels depend on which of several nearly tied arrangements is lowest. In 33 of our first 94 watered films with several forms, those within 0.1 eV of each other differed by over 0.5 eV in the vacuum's step, and by up to 1.9 eV, or 30% of an ionisation energy.", "In PBEsol, Quantum ESPRESSO's energies for each area differ from VASP's by 1.1% on average, in 82 of our bare films.", "On average over the 22 of our bare GaN films that had both, one-shot HSE06 differs from self-consistent HSE06 by 0.2% in the energy for each area, +0.15 eV (+2.4%) in the ionisation energy and -0.00 eV (-0.1%) in the gap."], "doubts": ["Some of these results are doubtful; see the notes after them."], "thickness_at_the_crystal's_density_nm": 1.69, "r²SCAN+rVV10_phase": "Of the 144 bonds that its middle has as cut, it has broken 0, and it has made 0 new. As vectors they lie 0.06 Å from the crystal's. The coordination there is 5.9. So it keeps its phase. It is only metastable, as another film that was found lies 16.47 eV a cell (515 meV per cation) lower in r²SCAN+rVV10, at the same lattice. Of the 144 bonds that that one's middle has as cut, it has broken 74, and it has made 2 new. As vectors they lie 1.09 Å from the crystal's. The coordination there is 4.0. So it has left its phase, as it was cut. Of the compound's crystals that we calculated, each turned and strained to fit, the nearest to its middle is layered hexagonal (P6₃/mmc), with the atoms a root-mean-square 0.50 Å off, and the next is wurtzite (P6₃mc), at 0.61 Å. That is no close fit.", "energies": {"about": "The film's energy over that of its crystal and the gases, for the area of its two faces, so it's their mean. The cell takes up 6 H2O, as free molecules at 0 K.", "surface_energy_J_per_m2": {"r²SCAN+rVV10": -1.126, "r²SCAN": -1.245, "PBEsol": -1.133, "LDA": -1.434, "one-shot HSE06": -1.012}, "the_compound's_usual_phase": "wurtzite (P6₃mc)", "the_film's_energy_over_that_phase's_crystal_and_the_gases_meV_per_cation": {"r²SCAN+rVV10": 711.5, "r²SCAN": 756.7, "PBEsol": 716.0, "LDA": 673.4, "one-shot HSE06": 831.2}, "its_own_crystal's_part_of_that_meV_per_cation": {"r²SCAN+rVV10": 867.8, "r²SCAN": 929.5, "PBEsol": 873.2, "LDA": 872.5, "one-shot HSE06": 971.7}, "coverage": "8.43 × (H2O taken up) per nm²", "energy_of_the_change_from_the_bare_film_eV": {"for": "each (H2O taken up)", "r²SCAN+rVV10": -1.871, "r²SCAN": -1.73, "PBEsol": -1.613, "LDA": -1.988, "one-shot HSE06": -1.507, "methods_agree_on_the_sign": "yes"}}, "r²SCAN+rVV10_stress": {"about": "The film's stress beyond its crystal's, as the mean of its two faces. It's positive where a face would shrink, and x is along the cell's first axis.", "surface_stress_N_per_m": {"xx": 1.15, "yy": 0.59, "xy": 0.02}}, "levels_eV": {"the_top's_vacuum_over_the_bottom's": {"r²SCAN+rVV10": 0.01, "r²SCAN": 0.01, "PBEsol": 0.01, "LDA": 0.01}, "about_the_edges": "Against the vacuum beside each face. The film's own edges are its last filled and first empty levels, wherever in the film they lie. The crystal's edges are those of the bulk, placed by the mean potential at the middle layers' cations, so they leave out surface states and confinement.", "the_film's_own_edges": {"r²SCAN+rVV10": {"top": {"ionisation_energy": 4.82, "electron_affinity": 3.34}, "bottom": {"ionisation_energy": 4.8, "electron_affinity": 3.33}, "gap": 1.47}, "one-shot HSE06": {"top": {"ionisation_energy": 5.29, "electron_affinity": 3.12}, "bottom": {"ionisation_energy": 5.28, "electron_affinity": 3.1}, "gap": 2.18}}, "the_crystal's_edges": {"r²SCAN+rVV10": {"top": {"ionisation_energy": 4.81, "electron_affinity": 3.7}, "bottom": {"ionisation_energy": 4.8, "electron_affinity": 3.69}, "gap": 1.11}, "one-shot HSE06": {"top": {"ionisation_energy": 5.28, "electron_affinity": 3.48}, "bottom": {"ionisation_energy": 5.27, "electron_affinity": 3.47}, "gap": 1.8}}, "change_in_the_crystal's_ionisation_energy_from_the_bare_film_as_the_faces'_mean": {"r²SCAN+rVV10": -0.07, "one-shot HSE06": -0.08, "methods_agree_on_the_sign": "yes"}}, "r²SCAN+rVV10_structure": {"about": "Coordinations are Hoppe's effective ones, with their weighted bond lengths. An anion's charge is Bader's, with its hydrogens'. A face's anions are those down to 1.2 Å under its outer layer of cations.", "space_group_within_0.05_A": "P1", "its_cut_leaves_two_like_faces": true, "the_crystal": {"coordination": 6.0, "bond_A": 2.109, "bader_charge_e": 1.73, "anions": ["4 N on 6 cations at 2.11 Å, -1.73 e"]}, "layers_of_cations_from_the_top": {"coordination": [5.0, 5.9, 5.9, 6.0, 6.0, 5.9, 5.9, 5.0], "bond_A": [2.049, 2.092, 2.107, 2.107, 2.107, 2.107, 2.092, 2.049], "bader_charge_e": [1.77, 1.74, 1.73, 1.73, 1.73, 1.73, 1.74, 1.77]}, "spacings_between_them_A": [2.153, 2.106, 2.107, 2.105, 2.107, 2.106, 2.151], "their_changes_from_the_crystal's_percent": [2.1, -0.1, -0.1, -0.2, -0.1, -0.1, 2.0], "each_face's_anions_and_any_foreign_ones_inside": {"top": ["2 N on 5 cations at 2.05 Å, -1.67 e", "1 NH2 on 1 cation at 1.92 Å, -0.56 e", "1 NH3 on 1 cation at 2.04 Å, +0.13 e", "2 O on 4 cations at 2.09 Å, -1.34 e", "1 OH on 1 cation at 1.84 Å, -0.67 e"], "bottom": ["2 N on 5 cations at 2.05 Å, -1.67 e", "1 NH2 on 1 cation at 1.92 Å, -0.56 e", "1 NH3 on 1 cation at 2.04 Å, +0.13 e", "2 O on 4 cations at 2.09 Å, -1.34 e", "1 OH on 1 cation at 1.84 Å, -0.67 e"]}, "cell_A": [[5.965, 0.0, 0.0], [0.0, 5.965, 0.0], [0.0, 0.0, 33.9]], "fractional_positions": {"H": "0.4367 0.5974 0.7930; 0.8549 0.0271 0.7903; 0.0769 0.8765 0.7890; 0.4444 0.3261 0.7882; 0.6893 0.4728 0.7851; 0.0328 0.3226 0.7802; 0.7157 0.5726 0.2205; 0.0582 0.7245 0.2150; 0.6718 0.1271 0.2122; 0.3033 0.5785 0.2116; 0.8946 0.2766 0.2110; 0.3103 0.8499 0.2070", "N": "0.0131 0.0245 0.7790; 0.5181 0.4707 0.7790; 0.2565 0.7544 0.7152; 0.7387 0.7515 0.7151; 0.9986 0.4920 0.6601; 0.9988 0.0050 0.6569; 0.4996 0.4915 0.6555; 0.4994 0.0013 0.6532; 0.2447 0.7449 0.5943; 0.7530 0.7454 0.5939; 0.2451 0.2510 0.5930; 0.7525 0.2513 0.5926; 0.4977 0.9972 0.5324; 0.0006 0.9971 0.5314; 0.4975 0.4999 0.5313; 0.0005 0.4996 0.5303; 0.7479 0.2461 0.4698; 0.7480 0.7509 0.4698; 0.2502 0.2464 0.4686; 0.2502 0.7512 0.4685; 0.9949 0.4998 0.4080; 0.5040 0.4996 0.4078; 0.9942 0.9977 0.4064; 0.5041 0.9973 0.4061; 0.2489 0.2525 0.3472; 0.2487 0.7423 0.3457; 0.7492 0.2565 0.3428; 0.7496 0.7427 0.3407; 0.0103 0.0008 0.2855; 0.4907 0.0038 0.2853; 0.7360 0.2750 0.2222; 0.2295 0.7226 0.2209", "O": "0.9941 0.4811 0.7749; 0.7306 0.2312 0.7155; 0.2724 0.2382 0.7150; 0.4743 0.4912 0.2856; 0.0195 0.4839 0.2851; 0.7535 0.7316 0.2255", "Ga": "0.9961 0.9958 0.7227; 0.9977 0.5374 0.7215; 0.4955 0.5088 0.7195; 0.4982 0.9871 0.7127; 0.7509 0.7466 0.6558; 0.2451 0.7475 0.6557; 0.7514 0.2500 0.6556; 0.2461 0.2507 0.6554; 0.4986 0.4975 0.5941; 0.9988 0.9993 0.5939; 0.4986 0.9986 0.5937; 0.9989 0.4979 0.5922; 0.2489 0.2482 0.5315; 0.7490 0.7488 0.5313; 0.7489 0.2482 0.5313; 0.2489 0.7488 0.5312; 0.9990 0.9987 0.4694; 0.4993 0.4987 0.4693; 0.9990 0.4987 0.4692; 0.4993 0.9986 0.4691; 0.7492 0.7485 0.4082; 0.2494 0.2491 0.4069; 0.7493 0.2496 0.4067; 0.2494 0.7480 0.4065; 0.5015 0.5016 0.3451; 0.9971 0.5009 0.3450; 0.9978 0.9966 0.3448; 0.5024 0.9977 0.3448; 0.2503 0.2378 0.2878; 0.2523 0.7587 0.2806; 0.7501 0.7879 0.2789; 0.7526 0.2461 0.2786"}}, "notes_on_the_results": {"doubts": ["Any faces with which it leaves its phase are passed over, so its faces needn't be those that it has at other thicknesses.", "No barrier towards the lower film was calculated, so this one may only rest on a shoulder on the way there."]}, "run_times": ["a crystal's r²SCAN+rVV10 relaxation in VASP, with steps from PET-MAD, 4 runs (2 to 4 atoms): 209 to 715 s each on 8 vCPUs (AMD EPYC).", "a search of the faces with the learned potential PET-MAD, 5 runs (16 to 82 atoms): 37 to 1,034 s each on 16 vCPUs (AMD EPYC, Intel Xeon).", "a film's r²SCAN+rVV10 relaxation in VASP, with steps from PET-MAD (16 atoms): 287 s on 16 vCPUs (Intel Xeon).", "a film's r²SCAN+rVV10 relaxation in VASP, with steps from PET-MAD, 6 runs (82 atoms): 1,434 to 2,638 s each on 32 vCPUs (AMD EPYC, Intel Xeon).", "relaxations with the learned potential PET-MAD, 2 runs (82 atoms): 45 to 57 s each on 8 vCPUs (AMD EPYC, Intel Xeon).", "a film's single points in VASP, in r²SCAN+rVV10, r²SCAN, PBEsol and the LDA, with Bader's charges by critic2 (82 atoms): 1,799 s on 32 vCPUs (AMD EPYC).", "a film's one-shot HSE06 single point in VASP, after one in r²SCAN+rVV10 (82 atoms): 3,026 s on 32 vCPUs (Intel Xeon).", "a crystal's single points in VASP, in r²SCAN+rVV10, r²SCAN, PBEsol and the LDA, with Bader's charges by critic2, 4 runs (2 to 8 atoms): 108 to 286 s each on 8 vCPUs (AMD EPYC).", "a crystal's one-shot HSE06 single point in VASP, after one in r²SCAN+rVV10 (8 atoms): 243 s on 16 vCPUs (Intel Xeon).", "a crystal's one-shot HSE06 single point in VASP, after one in r²SCAN+rVV10, 3 runs (2 to 4 atoms): 308 to 348 s each on 8 vCPUs (AMD EPYC).", "a film's single points in VASP, in r²SCAN+rVV10, r²SCAN, PBEsol and the LDA, with Bader's charges by critic2 (16 atoms): 365 s on 16 vCPUs (AMD EPYC).", "a film's one-shot HSE06 single point in VASP, after one in r²SCAN+rVV10 (16 atoms): 670 s on 16 vCPUs (AMD EPYC).", "a molecule's r²SCAN+rVV10 relaxation in VASP, and its single points in the other functionals (3 atoms): 457 s on 16 vCPUs (AMD EPYC).", "a crystal's r²SCAN+rVV10 relaxation in VASP, with steps from PET-MAD (8 atoms): 533 s on 16 vCPUs (AMD EPYC)."]}